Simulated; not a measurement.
{"material": "amorphous Hf₆₉Ta₃₁ oxide", "nominal_atomic_percent": {"Hf": 21.87, "O": 68.3, "Ta": 9.83}, "how_its_cells_were_made": "The learned potential PET-MAD-S 1.6 cooled 6 melts of about 101 atoms (starting temperature 4400 to 4500 K) at 97 to 99 K/ps, with its pressure corrected to DFT's, to 45% of their starting temperature, and then to 300 K in a few ps. VASP, in r²SCAN+rVV10 without spin, then relaxed each glass's atoms and volume at 0 K. Springs kept the hot anions from pairing. So fast a quench leaves more disorder than a real glass has, and the composition may really crystallise or unmix.", "cell": "Number 1 of 6. One cell's values scatter about the glass's.", "atoms_in_the_cell": {"Hf": 22, "O": 69, "Ta": 10}, "structure": {"method": "A learned potential's quench, last relaxed in r²SCAN+rVV10 by our DFT code.", "cubic_cell_side_angstrom": 10.861, "positions_angstrom": {"Hf": [[9.48, 8.99, 3.19], [5.64, 5.65, 10.07], [3.62, 1.22, 8.5], [7.45, 3.41, 1.49], [8.75, 9.1, 6.66], [5.98, 8.83, 9.03], [1.36, 3.67, 8.93], [3.19, 3.57, 0.82], [3.19, 9.12, 7.48], [6.83, 0.8, 7.27], [0.14, 3.75, 4.29], [9.27, 3.2, 7.39], [10.72, 6.2, 8.0], [8.49, 5.78, 5.53], [3.23, 4.53, 4.68], [8.56, 1.6, 4.62], [4.2, 6.8, 2.55], [0.86, 0.94, 2.35], [6.55, 9.73, 3.59], [2.48, 7.1, 10.04], [0.39, 9.61, 8.94], [1.44, 8.5, 1.69]], "O": [[1.26, 3.99, 0.15], [7.76, 8.75, 2.13], [5.98, 7.61, 3.44], [1.14, 0.21, 4.41], [8.46, 10.67, 3.63], [2.52, 7.99, 3.46], [1.99, 2.13, 7.57], [2.11, 8.61, 5.71], [6.77, 7.15, 9.51], [0.99, 6.57, 0.72], [7.41, 2.7, 6.27], [4.95, 10.48, 7.97], [6.3, 0.72, 4.85], [5.92, 4.7, 8.28], [10.78, 1.35, 0.65], [10.8, 4.63, 2.56], [7.61, 1.43, 0.44], [4.98, 3.36, 4.6], [3.85, 4.47, 6.58], [3.52, 4.88, 2.53], [9.14, 3.97, 4.98], [10.21, 5.32, 9.69], [5.15, 2.12, 7.39], [3.12, 2.89, 9.7], [10.34, 2.07, 5.96], [1.74, 5.63, 8.77], [2.35, 10.49, 8.77], [6.38, 4.1, 0.03], [1.25, 8.85, 10.58], [8.04, 1.84, 8.6], [1.47, 5.59, 4.64], [9.21, 3.49, 0.56], [0.26, 10.65, 7.15], [3.71, 5.46, 10.59], [3.29, 7.78, 1.06], [5.81, 6.58, 1.19], [6.43, 5.44, 5.61], [10.21, 8.87, 5.1], [7.03, 9.06, 5.35], [3.73, 0.91, 3.97], [10.43, 2.57, 9.03], [7.29, 2.26, 3.18], [4.03, 8.14, 9.26], [8.53, 7.02, 3.86], [7.64, 7.31, 6.59], [2.28, 2.26, 1.93], [7.3, 4.94, 2.75], [9.0, 6.36, 1.07], [4.91, 7.97, 6.96], [10.77, 9.9, 2.02], [6.28, 9.82, 10.72], [1.89, 2.94, 4.88], [4.24, 6.38, 4.66], [4.65, 9.28, 4.56], [9.72, 10.7, 9.69], [9.92, 8.23, 8.12], [0.27, 4.25, 7.24], [5.2, 2.46, 1.68], [10.42, 6.54, 5.94], [10.29, 2.02, 3.4], [8.8, 5.12, 7.46], [2.4, 10.26, 2.37], [2.91, 0.0, 6.23], [0.14, 7.54, 3.04], [4.53, 0.99, 10.3], [1.6, 7.98, 8.19], [8.49, 0.26, 6.21], [7.44, 9.82, 8.05], [5.5, 0.01, 2.32]], "Ta": [[0.88, 7.44, 4.79], [7.52, 6.72, 2.15], [1.16, 1.07, 6.16], [9.39, 1.57, 10.3], [10.57, 5.14, 0.73], [2.94, 10.0, 4.26], [5.85, 7.39, 5.49], [5.62, 3.89, 6.69], [5.88, 0.61, 0.57], [5.3, 1.82, 3.59]]}}, "density": {"method": "The volume that VASP's r²SCAN+rVV10 gave after the learned potential's quench.", "known_error": "It was 4% from the measured density (root mean square) in 45 oxide glasses and dense films.", "g_per_cm3": 8.87}, "thermal_conductivity": {"method": "Calculated by the harmonic theory of Allen and Feldman, in r²SCAN+rVV10 without spin, by our plane-wave PAW DFT code. That relaxed the cell's atoms again at its volume, to 0.003 eV/Å, and found its force constants by perturbation theory, at 500 eV and Γ. They were interpolated to 4×4×4 wavevectors, with the long-ranged forces of the Born charges. A mode's diffusivity sums its couplings to the others by the heat flux, and we gave that sum's delta function a Gaussian's standard deviation of 1.1 meV, which is four spacings of the lower half of the modes. The modes have Bose–Einstein statistics, and the structure is frozen at every temperature. Anharmonicity, the long free paths of sound waves, any electrons' heat and a film's interfaces are left out.", "known_error": "It usually reads low, and it failed its check on films. For about 55 bulk oxide glasses at room temperature, it gave a median 0.8 of the measured value, and 0.65 to 1.1 for eight in ten. About a quarter of those were measured as diffusivities, which we multiplied by our own heat capacities. For 19 oxide and nitride films the median was 0.8 too, but that range was 0.5 to 1.6, and it predicted the changes between one laboratory's films no better than assuming none. In–Zn and In–Ga–Zn oxides read 0.45 to 0.75, and no oxide of Hf or Zr could be checked. Other temperatures are nearly unchecked, and the cold values can be much lower still, as Si₃N₄'s was at 100 K.", "at_300_k_w_per_m_k": 0.807, "along_x_y_and_z_at_300_k_w_per_m_k": [0.79, 0.829, 0.804], "by_temperature_w_per_m_k": {"100 K": 0.391, "150 K": 0.543, "200 K": 0.659, "250 K": 0.745, "300 K": 0.807, "400 K": 0.887, "500 K": 0.932, "600 K": 0.96}}, "dielectric_response": {"method": "Perturbation theory in r²SCAN+rVV10 by our DFT code, on a shifted 2×2×2 mesh, with the ions' part from the harmonic modes at Γ. One soft mode can dominate that part in a cell.", "known_error": "These weren't themselves checked against measurements. In 356 oxide cells both constants were a median 2% above those of a method in VASP, whose static constant erred by about 25% against measured oxides. That one was 1.6 to 1.8 times too high for five of nine films with much La or Zr, and only 0.4 to 0.6 of the four highest measured constants, those of Nb₂O₅, SrTa₂O₆, LaLuO₃ and a bismuth borate.", "electronic_dielectric_constant": 4.41, "static_dielectric_constant": 21.3, "mean_born_charges_e": {"Hf": 5.14, "O": -2.52, "Ta": 6.08}}, "run_times": ["r²SCAN+rVV10 relaxation, perturbation theory with a field and Allen–Feldman sums in our DFT code (101 atoms): 854 s on 16 vCPUs (AMD EPYC)."]}